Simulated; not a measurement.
{"formula": "MnGa2S4", "space_group": "I-42m", "property": "orbital make-up of the electronic states", "method": {"name": "r²SCAN, with Löwdin's projections of the states", "program": "our DFT code", "known_error": "In our tests on 61 crystals, our DFT code and VASP agreed within 0.05 eV on a centre and 1 point on a share nine times in ten, but another choice of orbitals often changes a share by 10 to 60% of itself, and typically moves a centre by 0.1 eV, or by 0.3 for an early metal's d and 0.7 for a metal's p."}, "notes": ["Our DFT code projects the states on free atoms' orbitals, made orthogonal by Löwdin's method, and our own script averages over energy, so counts and shares are approximate.", "A shell's centre is the mean energy of the middle 80% of its filled states, over all its element's atoms, and its marks are the means around their 10% and 90% points. Its count includes its share of the bonds, so a formally empty shell has one too.", "Energies are from the valence-band top, and states are counted down to −12 eV, or −17 for Ga 4s, Ga 4p and S 3p. A shell may have gaps between its marks, so its centre is a mean and needn't be a level. Weight in a distant band can pull a mark far out, and the centre too.", "The shares of the highest filled and the lowest empty state are means over any states that are degenerate with them. Those within 0.3 eV can differ, since a flatter band nearby can outweigh that state.", "The rest of the states lies in shells that aren't named, such as most elements' outer s, or in no orbital, as between the atoms. Most metals' empty p shells aren't projected on, so their neighbours' counts and shares take in part of that weight.", "The remaining notes are on the crystal's structure and ground state.", "r²SCAN can choose the wrong magnetic order, or give one to a crystal that really has none."], "caution": "The crystal's structure or ground state is in some doubt; see the notes after the results.", "values": {"filled_shells": {"Mn 3d": {"electrons_per_atom": 5.3, "centre_eV": -2.63, "lower_mark_eV": -4.1, "upper_mark_eV": -0.8}, "Ga 4s": {"electrons_per_atom": 1.0, "centre_eV": -7.99, "lower_mark_eV": -13.8, "upper_mark_eV": -4.9}, "Ga 4p": {"electrons_per_atom": 1.7, "centre_eV": null, "lower_mark_eV": null, "upper_mark_eV": -2.3}, "S 3p": {"electrons_per_atom": 4.7, "centre_eV": -2.94, "lower_mark_eV": -5.7, "upper_mark_eV": -1.0}}, "shares_within_0.3_eV_of_the_valence_band_top_percent": {"S 3p": 75, "Mn 3d": 21, "Ga 4p": 1, "the rest": 2}, "shares_within_0.3_eV_of_the_conduction_band_bottom_percent": {"Mn 3d": 47, "Ga 4s": 21, "S 3p": 15, "Ga 4p": 4, "the rest": 13}, "shares_of_the_highest_filled_state_percent": {"S 3p": 78, "Mn 3d": 20, "the rest": 2}, "shares_of_the_lowest_empty_state_percent": {"Ga 4s": 36, "Mn 3d": 19, "S 3p": 15, "the rest": 29}}, "structure": {"cell": {"a": 5.189, "c": 11.246}, "sites": [["Mn", "2a", 0, 0, 0], ["Ga", "4d", 0, 0.5, 0.25], ["S", "8i", 0.2371, 0.2371, 0.3722]], "relaxed_in": "r²SCAN", "starting_structure": "a calculated one from the Alexandria database"}, "ground_state": {"method": "r²SCAN", "program": "our DFT code", "energy_above_hull_meV_per_atom": 11, "magnetic_order": "antiferromagnetic"}, "notes_on_the_results": {"notes": ["Part of Ga 4p lies far down, among the s bands, which pull its lower mark down to −13.1 eV, and can pull its centre too, which comes out at −6.54 eV, so neither is given as a value.", "The remaining notes are on the crystal's structure and ground state.", "The crystal lies 11 meV per atom above another structure of this formula, one from the Materials Project in space group I-4.", "Without a U, the gap in r²SCAN of a compound with moments on an open d shell can be several times too narrow."]}, "run_times": {"this_property": ["Our DFT code, r²SCAN single point with density of states (14 atoms, 4×4×4 k-mesh, 648-point k-mesh for the density of states, spin-polarised): 44 s on 16 vCPUs (AMD EPYC)."]}}